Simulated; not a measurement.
{"formula": "CePtGa", "space_group": "Pnma", "property": "electric field gradients and quadrupole couplings", "method": {"name": "r²SCAN", "program": "dft", "known_error": "These runs use the DFT code's usual PAW data, as the ground state did."}, "notes": ["The gradients are for atoms at rest. Vzz is the tensor's principal value of largest size. A coupling is the size of eQVzz/h, for the isotope's tabulated quadrupole moment Q (Stone, IAEA, INDC(NDS)-0833, 2021).", "Spin–orbit coupling is left out, which can move the gradients at and beside Ce and Pt. In our tests it moved some heavy elements' by next to nothing, and Bi's in Bi₂Se₃ by over half.", "We haven't compared a gradient at Pt with measurement, so the known error doesn't cover it.", "The gradients are those of the magnetic state, whose order, uneven filling of the orbitals or slight distortion can give a site a gradient or an asymmetry that the structure's symmetry forbids. Where it makes a site's atoms differ, the largest is given. An NQR line leaves out the hyperfine field of that order, which would split it.", "The remaining notes are on the crystal's structure and ground state.", "r²SCAN leaves the 4f electron of trivalent Ce at the Fermi level, which can make an insulator a metal. A partly filled 4f shell has several states in r²SCAN, and a calculation can end in one that is up to 0.1 eV per atom above the lowest.", "r²SCAN can give a metal moments that are too large, or that the real one lacks, and can choose the wrong order."], "caution": "Some of these results are doubtful; see the notes after them.", "values": {"sites": {"Ce": {"Vzz_1e21_V_per_m2": null}, "Pt": {"Vzz_1e21_V_per_m2": 33.4, "asymmetry": 0.07, "Vzz_axis": "at 82° to its shortest bond (to Ga)"}, "Ga": {"Vzz_1e21_V_per_m2": 6.11, "asymmetry": 0.33, "isotope": "69Ga", "quadrupole_coupling_size_MHz": 25.3, "highest_NQR_line_MHz": 12.9}}}, "structure": {"cell": {"a": 7.143, "b": 4.497, "c": 7.752}, "sites": [["Ce", "4c", 0.0195, 0.25, 0.2], ["Pt", "4c", 0.2812, 0.25, 0.9045], ["Ga", "4c", 0.1692, 0.25, 0.5771]], "relaxed_in": "r²SCAN", "starting_structure": "a calculated one from the Materials Project"}, "ground_state": {"method": "r²SCAN", "program": "dft", "energy_above_hull_meV_per_atom": 0, "magnetic_order": "ferromagnetic", "kind_of_order_is_decided_in_this_method": false}, "notes_on_the_results": {"notes": ["In 10²¹ V/m², Vzz comes out as +6.06 (asymmetry 0.55) at Ce. That isn't given as a value, since the f shell may be partly filled, and this calculation can't be relied on for which of its orbitals are filled.", "Among the atoms of Pt, Vzz lies along 2 different directions.", "By Löwdin's projections in the DFT code, Pt's d orbitals hold 8.92 electrons, and dxy + dx²−y² − (dxz + dyz)/2 − dz² is 0.00, with z along the axis of Vzz. These counts move charge from anions to cations, so they compare only between sites with like neighbours, and to about 0.03 electron. A positive imbalance makes Vzz more positive, but uneven p orbitals, which aren't counted, often outweigh it.", "The gradient at Pt is what is left of large parts that cancel.", "At Ga, a coarser mesh of k-points may change the gradient by up to a quarter, or by 0.04 × 10²¹ V/m² where it is small.", "The remaining notes are on the crystal's structure and ground state.", "Learned potentials relaxed some other structures of this formula and put them higher, and DFT didn't calculate them, so one may still be lower.", "The magnetic order is undecided, since the lowest states are too close to rank with confidence."]}, "run_times": {"this_property": ["r²SCAN single point with electric field gradients (12 atoms, 720 k-points, spin-polarised): 2.5 min on 16 vCPUs (Intel Xeon).", "r²SCAN single point with electric field gradients on a coarser k-mesh as a check (12 atoms, 360 k-points, spin-polarised): 5.1 min on 4 vCPUs (Intel Xeon).", "r²SCAN single point (12 atoms, 360 k-points, spin-polarised): 3.0 min on 16 vCPUs (AMD EPYC).", "Together these used 1.8 vCPU-hours."]}}